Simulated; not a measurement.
{"formula": "AgTaO3", "space_group": "R-3c", "property": "relaxed structure and ground state", "method": {"name": "rVV10", "program": "VASP 6.6.1", "in_general": "The crystal is relaxed with density functional theory in VASP, a plane-wave PAW code, using rVV10, a nonlocal van der Waals functional, with spin. DFT starts from a learned potential's guess (PET-MAD or PET-OMat) where that lies near the starting structure, and from the starting structure too where the guess goes far. A few collinear magnetic orders are tried wherever a moment survives, and the relaxation keeps the starting symmetry unless such an order lowers it. All this is at 0 K, for perfectly ordered crystals, without zero-point energy, spin–orbit coupling or a Hubbard U. VASP gives the energies, forces and stresses, and our own optimiser moves the atoms and the cell, with the stress corrected for the finite cutoff."}, "structure": {"cell": {"a": 5.583, "c": 13.957}, "sites": [["Ag", "6a", 0, 0, 0.25], ["Ta", "6b", 0, 0, 0], ["O", "18e", 0.4382, 0, 0.25]], "relaxed_in": "rVV10", "starting_structure": "a measured one from the Crystallography Open Database", "before_relaxation": {"space_group": "R3c", "cell": {"a": 5.528, "c": 13.716}, "sites": [["Ag", "6a", 0, 0, 0], ["Ta", "6a", 0, 0, 0.2492], ["O", "18b", 0.0097, 0.4499, 0.4982]]}}, "values": {"volume_Å3_per_atom": 12.56, "density_g_per_cm3": 8.91, "formation_energy_eV_per_atom": -2.182, "band_gap_eV": 1.91, "least_direct_gap_eV": 2.0, "magnetic_order": "none"}, "measured": ["Measured at an unlisted temperature, in space group R3c: a = 5.528 Å and c = 13.716 Å (Zeitschrift für Kristallographie 177, 53, 1986; COD 8103400). The relaxed volume is 3.8% larger. The relaxed crystal is more symmetric than the measured one: its cell's shape differs by strains of up to 0.5%, and its atoms are displaced by up to 0.06 Å."], "notes_on_the_results": {"notes": ["Relaxed AgTaO₃: space group R-3c, 10 atoms in the primitive cell, 12.56 Å³ per atom, 8.91 g/cm³", "The crystal began in space group R3c with 10 atoms in the primitive cell, and ended within 0.03 Å of this higher symmetry.", "Neighbours: Ag has 9 O (3 at 2.45 and 6 at 2.85 Å) [3 more O at 3.14 Å]. Ta has 6 O at 2.02 Å [TaO₆ octahedron]. O has 2 Ta at 2.02 Å (160° apart) and 3 Ag (1 at 2.45 and 2 at 2.85 Å). The shortest Ag–Ta distance is 3.43 Å, Ag–Ag 3.98 Å and Ta–Ta 3.98 Å.", "Formation energy: −2.182 eV per atom, from fcc Ag (space group Fm-3m), bcc Ta (space group Im-3m) and O₂ molecules.", "Magnetism: no moments survive from a start with parallel spins.", "Band gap (rVV10): 1.91 eV, indirect, from a point near k = (0.53, 0, 0.11) to the zone-boundary point k = (0, 0.5, 1). The least direct gap is 2.00 eV, at the zone-boundary point k = (0, 0.5, 1). Here k is in the reciprocal axes of the conventional cell."]}, "run_times": {"this_calculation": ["VASP, rVV10 single point (10 atoms, 50 k-points, spin-polarised, light settings): 60 s on 16 vCPUs (AMD EPYC).", "The learned potential PET-OMat, finite-difference Hessian to precondition DFT's relaxation, 2 runs (10 atoms): 9 s each on 4 vCPUs (AMD EPYC).", "VASP, rVV10 relaxation, 2 runs (10 atoms, 5 steps): 4.0 min (50 k-points) and 4.6 min (196 k-points) on 16 vCPUs.", "VASP, rVV10 single point with band energies (10 atoms, 4×4×4 k-mesh, bands at 83 k-points): 3.4 min on 16 vCPUs (AMD EPYC).", "Together these used 3.5 vCPU-hours."]}}